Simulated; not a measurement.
{"formula": "K3NaOs2O8", "space_group": "P-3m1", "property": "altermagnetism and spin splitting", "method": {"name": "r²SCAN", "program": "dft", "known_error": "Its classing of a given order agreed with a second analysis for all 137 antiferromagnets in our tests, so it is as sure as the calculated order and structure."}, "notes": ["These values belong to the calculated collinear order, which may well not be the real one, and another order would have others.", "The values leave out spin–orbit coupling.", "The remaining notes are on the crystal's structure and ground state.", "With spin–orbit coupling a gap in r²SCAN is usually too narrow, so it needn't be nearer the real one than the gap without.", "The magnetic orders were compared without spin–orbit coupling, which is strong on Os, and can change which is lowest.", "r²SCAN can choose the wrong magnetic order, or give one to a crystal that really has none."], "caution": "The crystal's structure or ground state is in some doubt; see the notes after the results.", "structure": {"cell": {"a": 5.94, "c": 7.673}, "sites": [["K", "1a", 0, 0, 0], ["K", "2d", "1/3", "2/3", 0.3568], ["Na", "1b", 0, 0, 0.5], ["Os", "2d", "1/3", "2/3", 0.7953], ["O", "2d", "1/3", "2/3", 0.0256], ["O", "6i", 0.1744, 0.8256, 0.6973]], "relaxed_in": "r²SCAN", "starting_structure": "a calculated one, made by putting other elements into a structure from the Materials Project or the Crystallography Open Database and relaxing it with the learned potential PET-OMat"}, "values": {"is_altermagnet": false, "largest_spin_moment_within_a_sphere_μB": 0.66}, "ground_state": {"method": "r²SCAN", "program": "dft", "energy_above_hull_meV_per_atom": 62, "magnetic_order": "antiferromagnetic"}, "notes_on_the_results": {"notes": ["In the calculated order, spins are opposed in 1/3 of the Os–Os pairs at 4.65 Å and in 2/3 at 5.68 Å. The real crystal's pattern can be another.", "It isn't an altermagnet, since a translation takes one spin's atoms to the other's, which makes the two spins' bands the same at every k-point. None of the orders that were searched is one.", "The remaining notes are on the crystal's structure and ground state.", "Without a U, the gap in r²SCAN of a compound with moments on an open d shell can be several times too narrow."]}}